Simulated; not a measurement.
{"formula": "ScPd8Ag2", "space_group": "C2/m", "property": "optical response and colour of a metal", "method": {"name": "r²SCAN", "program": "dft", "known_error": "In our tests on 21 metals, its reflectance near 633 nm missed the measured one by 4 percentage points in the median, but by 19 to 28 in copper, TiN and AuAl₂, and in an earlier test by 38 in VN."}, "notes": ["The spectrum is that of independent particles, without local fields or spin–orbit coupling. The free electrons' damping isn't calculated, but taken as 0.1 eV. The transitions between bands are smeared by 0.1 eV, and their lifetimes, which would smooth peaks and dips, are left out.", "A reflectance is a flat surface's at normal incidence, and the colour is that of its mirror reflection in daylight. They and ε are means over polarisations. The film is free-standing and has that mean ε, and the sunlight is AM1.5G. The sphere is far smaller than the wavelength, and a value for a range is a mean over photon energy.", "The lowest plasmon is taken as the first energy at which ε₁ rises through zero with an ε₂ under 2, or under 5 if that zero is sharp. The strongest peak of energy loss can lie far higher. Over 8 eV ε₁ often grazes zero, so the plasmon can be many eV wide, and another zero could have counted. Its energy hasn't been tested against measurement."], "structure": {"cell": {"a": 14.266, "b": 3.973, "c": 6.294, "beta": 105.7}, "sites": [["Sc", "2a", 0, 0, 0], ["Pd", "4i", 0.0886, 0, 0.4511], ["Pd", "4i", 0.1806, 0, 0.9089], ["Pd", "4i", 0.3659, 0, 0.8228], ["Pd", "4i", 0.4551, 0, 0.2732], ["Ag", "4i", 0.2731, 0, 0.3622]], "relaxed_in": "r²SCAN", "starting_structure": "a calculated one from the Alexandria database"}, "values": {"unscreened_plasma_energy_of_free_electrons_eV": 3.8, "least_unscreened_plasma_energy_over_polarisations_eV": 3.32, "polarisation_of_plasmon_and_onset": "in the direction in which the crystal conducts best", "lowest_plasmon_eV": 8.02, "interband_onset_eV": null, "reflectance_percent": {"450 nm": 58, "550 nm": 61, "633 nm": 61, "650 nm": 61}, "permittivity_at_633_nm": {"ε1": -5.6, "ε2": 24}, "interband_ε2": {"0.5 eV": 64, "0.75 eV": 51, "1 eV": 41, "1.25 eV": 37, "1.5 eV": 31, "2 eV": 24, "3 eV": 13, "5 eV": 5.6}, "plasmonic_quality_−ε1/ε2_at_633_nm": 0.23, "colour_CIELAB": {"L*": 82, "a*": -1, "b*": 3, "C*": 3}, "sunlight_absorbed_by_an_opaque_piece_percent": 37, "daylight_through_a_10_nm_film_percent": 20, "width_of_hyperbolic_range_eV": 0.0, "absorption_of_a_small_sphere_in_water_um2_per_um3": {"400 to 700 nm": 16, "700 to 1350 nm": 4.3}, "mean_interband_ε2_from_800_to_2500_nm": 44}, "ground_state": {"method": "r²SCAN", "program": "dft", "energy_above_hull_meV_per_atom": 11, "magnetic_order": "none"}, "notes_on_the_results": {"notes": ["The free electrons' plasma energy is 3.80 eV (4.1 at 51° from c, 3.9 along b and 3.3 at 35° from a). The plasmon is given for light polarised in the direction in which the crystal conducts best. With the transitions between bands, the lowest plasmon lies at 8.02 eV, where that polarisation's ε₁ rises through zero and ε₂, with the free electrons' part, is 1.8.", "For light polarised in the direction in which the crystal conducts best, the ε₂ of the transitions between bands is already over 1 at 0.3 eV, the lowest energy that is looked at, so no onset is given. A clear window, in which it stays under 1 just above the plasmon, is looked for only where the plasmon lies under 5 eV.", "At 633 nm, depending on the polarisation, the reflectance runs from 59 to 63%, a contrast of 4 points.", "The absorption of a small sphere of it in water has no strong, clear peak between 0.5 and 5 eV, but rises to 96 μm² per μm³ by 5 eV. The sphere's plasmon needs ε₁ near −3.5 and a small ε₂.", "From 0.94 eV to 1.12 eV, ε₁ is negative for one polarisation and positive for another, and that is the widest of several such stretches. But to count as hyperbolic it has to be larger in size than ε₂ in both, and no such range is 0.05 eV wide. Within that stretch it comes nearest at 1.04 eV, where ε is −14 + 35i nearly perpendicular to the bc plane and 1.7 + 48i along b."]}, "run_times": {"this_property": ["r²SCAN single point with independent-particle optics (11 atoms, 392 k-points, 196-point k-mesh for the optics, 196 bands, k·p interpolation between the k-points): 63 s on 16 vCPUs (AMD EPYC)."]}}